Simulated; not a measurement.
{"formula": "C5H3N3OS", "space_group": "C2/c", "property": "electric field gradients and quadrupole couplings", "method": {"name": "r²SCAN+rVV10", "program": "dft", "known_error": "In our tests on 74 crystals, 83 quadrupole couplings of various elements lay typically 10% from the measured ones, and within 25% four times in five, though small ones can be far off."}, "notes": ["The gradients are for atoms at rest. Vzz is the tensor's principal value of largest size. A coupling is the size of eQVzz/h, for the isotope's tabulated quadrupole moment Q (Stone, IAEA, INDC(NDS)-0833, 2021). A site's number counts its element's sites in the structure's order.", "Our tests had no ²H, and no ¹⁴N in a molecule. Where water or a CH₃, NH₃ or NH₄ group turns, a measured coupling is an average, and can be far smaller.", "The remaining notes are on the crystal's structure and ground state.", "In a crystal of molecules, the gap in r²SCAN+rVV10 was typically 35 to 45% narrower than by G₀W₀ in our tests."], "caution": "Some of these results are doubtful; see the notes after them.", "structure": {"cell": {"a": 12.229, "b": 6.141, "c": 16.308, "beta": 95.8}, "sites": [["C", "8f", 0.1239, 0.1042, 0.0033], ["C", "8f", 0.1329, 0.0318, 0.9199], ["C", "8f", 0.1375, 0.0055, 0.27], ["C", "8f", 0.1477, 0.1811, 0.3961], ["C", "8f", 0.1499, 0.2018, 0.3106], ["H", "8f", 0.1353, 0.0244, 0.7045], ["H", "8f", 0.1564, 0.3148, 0.4395], ["H", "8f", 0.16, 0.3543, 0.2794], ["O", "8f", 0.1304, 0.0138, 0.5636], ["N", "8f", 0.0965, 0.4899, 0.1386], ["N", "8f", 0.1013, 0.4072, 0.0776], ["N", "8f", 0.1054, 0.334, 0.0072], ["S", "8f", 0.1232, 0.2046, 0.836]], "relaxed_in": "r²SCAN+rVV10", "starting_structure": "a measured one from the Crystallography Open Database"}, "values": {"sites": {"C1": {"Vzz_1e21_V_per_m2": -3.12, "asymmetry": 0.83}, "C2": {"Vzz_1e21_V_per_m2": -1.63, "asymmetry": 1.0}, "C3": {"Vzz_1e21_V_per_m2": -2.81, "asymmetry": 0.28}, "C4": {"Vzz_1e21_V_per_m2": 2.94, "asymmetry": 0.22}, "C5": {"Vzz_1e21_V_per_m2": 2.33, "asymmetry": 0.23}, "H1": {"Vzz_1e21_V_per_m2": 2.77, "asymmetry": 0.06, "isotope": "2H", "quadrupole_coupling_size_MHz": 0.191, "highest_NQR_line_MHz": 0.146}, "H2": {"Vzz_1e21_V_per_m2": 2.89, "asymmetry": 0.04, "isotope": "2H", "quadrupole_coupling_size_MHz": 0.199, "highest_NQR_line_MHz": 0.152}, "H3": {"Vzz_1e21_V_per_m2": 2.94, "asymmetry": 0.06, "isotope": "2H", "quadrupole_coupling_size_MHz": 0.203, "highest_NQR_line_MHz": 0.155}, "O": {"Vzz_1e21_V_per_m2": -14.5, "asymmetry": 0.1, "isotope": "17O", "quadrupole_coupling_size_MHz": 8.95, "highest_NQR_line_MHz": 2.68}, "N1": {"Vzz_1e21_V_per_m2": 4.25, "asymmetry": 0.43, "Vzz_axis": "at 89° to its shortest bond (to N)", "isotope": "14N", "quadrupole_coupling_size_MHz": 2.1, "highest_NQR_line_MHz": 1.8}, "N2": {"Vzz_1e21_V_per_m2": -1.24, "asymmetry": 0.7, "Vzz_axis": "at 36° to its shortest bond (to N)", "isotope": "14N", "quadrupole_coupling_size_MHz": 0.611, "highest_NQR_line_MHz": 0.564}, "N3": {"Vzz_1e21_V_per_m2": 10.3, "asymmetry": 0.14, "Vzz_axis": "at 15° to its shortest bond (to N)", "isotope": "14N", "quadrupole_coupling_size_MHz": 5.11, "highest_NQR_line_MHz": 4.01}, "S": {"Vzz_1e21_V_per_m2": 16.0, "asymmetry": 0.41, "isotope": "33S", "quadrupole_coupling_size_MHz": 26.8, "highest_NQR_line_MHz": 13.8}}}, "ground_state": {"method": "r²SCAN+rVV10", "program": "dft", "energy_above_hull_meV_per_atom": 389, "magnetic_order": "none"}, "notes_on_the_results": {"notes": ["By Löwdin's projections, N1's p orbital along the axis of Vzz holds 1.01 electrons, and the two across it 1.21 each on average; N2's p orbital along the axis of Vzz holds 1.14 electrons, and the two across it 1.17 each on average; N3's p orbital along the axis of Vzz holds 1.00 electrons, and the two across it 1.44 each on average. These counts move charge from anions to cations, so they compare only between sites with like neighbours, and to about 0.03 electron. In our tests such counts followed large changes of a gradient, but not always those of about 10%.", "Where the asymmetry is near 1, Vzz's sign and axis say little.", "The remaining notes are on the crystal's structure and ground state.", "Its volume ends 5% smaller than in the measured structure from which it began. The calculation leaves out thermal and zero-point expansion."]}, "run_times": {"this_property": ["r²SCAN+rVV10 single point with electric field gradients (52 atoms, 72 k-points): 17 s on 16 vCPUs (AMD EPYC).", "r²SCAN+rVV10 single point (52 atoms, 72 k-points): 31 s on 16 vCPUs (AMD EPYC).", "Together these used 13 vCPU-minutes."]}}